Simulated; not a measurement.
{"formula": "Na2UTi2Te6", "space_group": "C2/m", "property": "Bader charges", "method": {"name": "r²SCAN+rVV10, with Bader's analysis of the density", "program": "our DFT code", "known_error": "In our tests on over 100 crystals, our DFT code's and VASP's mean charges of an element differed by 0.01 e in the median, and by about 0.3 e at most, in perchlorates, where our DFT code's match a calculation with all the electrons."}, "notes": ["A Bader charge is not an oxidation state: in a salt it's usually smaller, and in an alloy it also counts how the atoms share the space.", "Our own script averages the atoms' charges, and gives any maximum of the density on a bond between two like atoms of a non-metal or metalloid to those atoms.", "Electrons between the atoms, as in an electride, count as an atom's unless the density has a maximum there.", "The values leave out spin–orbit coupling.", "The remaining notes are on the crystal's structure and ground state.", "A partly filled 5f shell has several states in r²SCAN, and a calculation can end in one that is up to 0.1 eV per atom above the lowest, with another gap and another ranking of the magnetic orders. In our tests, r²SCAN's volumes for metals with moments on uranium ran from 4% too small to 7% too large.", "DFT can miss strong correlation in the 5f bands of uranium, so the real states at the Fermi level may be quite different.", "r²SCAN+rVV10 can give a metal moments that are too large, or that the real one lacks, and can choose the wrong order."], "caution": "The crystal's structure or ground state is in some doubt; see the notes after the results.", "values": {"mean_charges_e": {"Na": 0.85, "U": 1.72, "Ti": 1.46, "Te": -1.06}, "mean_basin_volumes_Å3": {"Na": 10.0, "U": 22.5, "Ti": 12.1, "Te": 43.9}}, "structure": {"cell": {"a": 7.102, "b": 12.462, "c": 7.829, "beta": 107.24}, "sites": [["Na", "4g", 0, 0.1549, 0], ["U", "2c", 0, 0, 0.5], ["Ti", "4h", 0, 0.3288, 0.5], ["Te", "4i", 0.2894, 0, 0.2801], ["Te", "8j", 0.2515, 0.1764, 0.7252]], "relaxed_in": "r²SCAN+rVV10", "starting_structure": "a calculated one from the Alexandria database"}, "ground_state": {"method": "r²SCAN+rVV10", "program": "our DFT code", "energy_above_hull_meV_per_atom": 30, "magnetic_order": "ferromagnetic", "kind_of_order_is_decided_in_this_method": false}, "notes_on_the_results": {"notes": ["The remaining notes are on the crystal's structure and ground state.", "The ground state's moments on uranium are the spins alone, without the orbital moments that spin–orbit coupling brings. The real moments on uranium, and their order, may be quite different, and in many such metals they vanish.", "The magnetic order is undecided, since an order that lay near or below parallel spins in rougher runs has no final run on this structure.", "A distortion to a lower symmetry strains the crystal by up to 0.4% and shifts atoms by up to 0.05 Å, which is averaged out in the structure that is given."]}, "run_times": {"this_property": ["Our DFT code, r²SCAN+rVV10 single point with Bader charges (22 atoms, 144 k-points, spin-polarised): 12 min on 16 vCPUs (Intel Xeon)."]}}